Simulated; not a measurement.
{"formula": "SrCa3Hf4O12", "space_group": "Pm", "property": "elastic stiffness", "method": {"name": "r²SCAN, from the stresses under strains of about 1% with the atoms relaxed, at 0 K", "program": "dft", "known_error": "In our tests of r²SCAN on semiconductors and insulators without moments, the bulk modulus was typically 6% from the measured one (167 crystals), and the shear modulus 4%, mostly too high (57)."}, "notes": ["The constants are the independent ones, in Voigt's notation, with x along a and y in the plane of a and b.", "The first three moduli are a polycrystal's, as Hill's means of Reuss's and Voigt's bounds, and they give the sound speeds and the Debye temperature. The hydrostatic bulk modulus is a single crystal's, in the limit of zero pressure. The minimum conductivity is Cahill's estimate of what vibrations alone would carry in the same solid fully disordered, at high temperature, and isn't the crystal's.", "An elastically stable crystal can still have unstable vibrations.", "The values leave out spin–orbit coupling.", "The remaining notes are on the crystal's structure and ground state.", "The gap in r²SCAN is typically 20 to 30% too narrow, by our tests."], "structure": {"cell": {"a": 5.61, "b": 8.022, "c": 5.752, "beta": 89.91}, "sites": [["Sr", "1a", -0.0015, 0, -0.0039], ["Ca", "1a", 0.4754, 0, 0.5063], ["Ca", "1b", 0.4986, 0.5, 0.415], ["Ca", "1b", 0.9782, 0.5, 0.9064], ["Hf", "2c", 0.4884, 0.2531, 0.9591], ["Hf", "2c", 0.9896, 0.2522, 0.4565], ["O", "1a", 0.5664, 0, 0.9201], ["O", "1a", 0.8894, 0, 0.4405], ["O", "1b", 0.0891, 0.5, 0.4894], ["O", "1b", 0.3858, 0.5, 1.0015], ["O", "2c", 0.1965, 0.2093, 0.7491], ["O", "2c", 0.2914, 0.1982, 0.2582], ["O", "2c", 0.6947, 0.3063, 0.6648], ["O", "2c", 0.7904, 0.3024, 0.1591]], "relaxed_in": "r²SCAN", "starting_structure": "a calculated one from the Materials Project"}, "values": {"bulk_modulus_GPa": 169, "shear_modulus_GPa": 99.1, "young_modulus_GPa": 249, "poisson_ratio": 0.25, "elastically_stable": true, "elastic_constants_GPa": {"C11": 282, "C12": 91.9, "C13": 122, "C22": 312, "C23": 93.7, "C33": 309, "C44": 101, "C55": 108, "C66": 90.9, "C15": 4.7, "C25": 0.7, "C35": 2.9, "C46": -1.1}, "density_g_per_cm3": 7.14, "hydrostatic_bulk_modulus_GPa": 168, "bulk_modulus_bounds_GPa": [168, 169], "shear_modulus_bounds_GPa": [98.5, 99.6], "universal_anisotropy_index": 0.06, "bulk_over_shear_modulus": 1.7, "young_moduli_along_x_y_z_GPa": [223, 270, 246], "linear_compressibilities_along_x_y_z_per_TPa": [2.11, 2.05, 1.78], "longitudinal_sound_speed_km_per_s": 6.49, "transverse_sound_speed_km_per_s": 3.72, "mean_sound_speed_km_per_s": 4.14, "debye_temperature_K": 524, "minimum_lattice_thermal_conductivity_W_per_m_K": 1.4}, "ground_state": {"method": "r²SCAN", "program": "dft", "energy_above_hull_meV_per_atom": 8, "magnetic_order": "none"}, "run_times": {"this_property": ["r²SCAN relaxation in a fixed cell for the elastic constants, 8 runs (20 atoms, 72 k-points): from 61 s (2 steps) to 3.0 min (4 steps) on 4 vCPUs, summing to 14 min.", "r²SCAN relaxation in a fixed cell for the elastic constants (20 atoms, 72 k-points, 5 steps): 28 s on 16 vCPUs (AMD EPYC).", "Together these used 65 vCPU-minutes."]}}